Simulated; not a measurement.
{"stack_from_the_bottom_up": "Mo(110) | one sheet of graphene | W(110)", "subject": "The electrical resistance and the adhesion of a thin crystalline layer between two conductors, as at the floor of a via in a chip's wiring.", "series": ["Mo(110) | one sheet of graphene | another conductor (what changes is that conductor, and with it the match of the lattices)", "W(110) | one sheet of graphene | another conductor (what changes is that conductor, and with it the match of the lattices)", "Liners between Mo(110) and W(110) (what changes is the liner, which is one sheet, a film of about 1 nm, or a few such films)"], "method": {"structure": "Plane-wave PAW r²SCAN+rVV10 in our DFT code, at 0 K, with a smooth cutoff centred on 450 eV and no spin–orbit coupling. The slab has 102 atoms and 57 Å², with vacuum beyond it and a dipole correction. Its crystals share one plane lattice, at which each bulk was relaxed along the normal. Each lead's outer planes keep that bulk's spacing, and the upper ones move as one block. The rest was relaxed with 16 k-points in the plane and 0.2 eV of Gaussian smearing, without spin.", "search": "The learned potentials PET-MAD-XS and PET-MAD proposed forms, in 360 relaxations and short anneals. Those varied each crystal's translation and twin, and the number of each lead's atoms at its face (by whole formula units), which come from or go to its bulk. 2 of 2 independent searches ended within 0.01 J/m² of PET-MAD's lowest. r²SCAN+rVV10 relaxed 3 forms, and the lowest that kept both leads' crystals whole is given, whose start PET-MAD had put 0.02 J/m² over its own. The faces, their terminations and orientation, and the repeat were chosen, and not searched. The interfaces were kept sharp, so mixing and reaction weren't tried.", "resistance": "Landauer transmission at zero bias between two semi-infinite perfect crystals, from plane-wave PAW DFT in our DFT code, in r²SCAN, PBEsol, LAK (the meta-GGA of Lebeda, Aschebrock and Kümmel) and PBEsol+SOC (with spin–orbit coupling), all on one structure. The junction's potential comes from a slab of 182 atoms, with about 15 Å or more of each crystal, k-points that span 38 Å or more, a Gaussian smearing of 0.1 eV and no search for lower electronic states. Each crystal's potential comes from a bulk run of its own. The plane waves fade out smoothly around 450 eV in r²SCAN, 390 eV in PBEsol, 570 eV in LAK and 390 eV in PBEsol+SOC. The conductance per area, G, is averaged over the electrons' energies at 300 K, with the atoms at rest, and is summed over 98 inequivalent k-points in r²SCAN, on a fixed mesh of 16×12. With G₁ and G₂ the perfect crystals' ballistic conductances, the specific resistance is 1/G − (1/G₁ + 1/G₂)/2, a formula that takes the arriving electrons' directions to be randomised. 1 fΩ m² is 10⁻¹⁵ Ω m².", "adhesion": "The work of adhesion parts two materials. A bare lead is left with a perfect, pure face, for which any atoms come from or go to its bulk, and a film stays on its other side. Each half keeps the stack's plane lattice, and was shaken and relaxed by r²SCAN+rVV10, with no search for reconstructions. The energies are single points with 30 k-points and 0.15 eV of smearing, extrapolated to none, each with a search for lower electronic states, which tries other magnetic orders in r²SCAN+rVV10 only. rev-vdW-DF2 and vdW-DF-cx use r²SCAN+rVV10's structures, scaled evenly to their own mean volume of the two leads."}, "checks_and_errors": {"resistance": "This method missed its lab check. On sharp joins of 27 pairs of elemental metals, the main method differed from the resistances measured in cold, mostly sputtered multilayers by a factor of 1.8 on average, with 16 too high, and several off by over threefold. A magnet counted by a quarter of the sum of its two spins' resistances. Without the 4 pairs that mix most in those samples the mean factor was 1.6. Where two pairs' measurements differ by over 75%, it ordered them rightly 83% of the time. Through a layer of h-BN it was many orders of magnitude under the one measurement, whose transferred sheet may not have been in clean contact. We found no usable measurement for a conducting liner, a residue or a compound's join. As a second code, SIESTA with TBtrans repeated 88 of our smaller junctions in PBEsol, on the same structures and by the same formula. Of those, 53 had a liner or residue, and 81 were drawn at random. It gave no result on 2 more. It hadn't finished 2 more. Our DFT code's whole resistance differed from SIESTA's by a median 1.9%, and by at most 17%.", "adhesion": "Works of adhesion missed our lab check, on 12 similar pairs, nearly all with Cu. Clean cells at 0 K differed from the measurements, most of which were made hot, by 99% of their size on average (10 too high).", "our_tests_of_these_stacks": "In 12 stacks, longer leads with refined k-points moved the resistance by under 4%, but by 9% through graphene. In eight, denser k-points moved the work by under 1%. Relaxing 4 Å more of each lead moved the work by up to 3%, and the resistance by up to 4% in six joins and by 5, 9 and 21% through three crystalline films. In 11 such stacks drawn at random, a search of twice the effort from another seed found a form over 0.01 J/m² lower once, by 0.08 J/m². The match matters more: Mo(001) | TiN(001) | Mo(001) had about three times the resistance and twice the adhesion with Mo[100] along TiN[110], atom for atom, as with their cube axes aligned, at 8:9 cells.", "limits": "The film has no vacancies or grain boundaries, and its atoms are at rest, so it lacks a real film's own resistivity, and its resistance needn't rise with its thickness. A real liner is often amorphous, off its formula or oxidised. A small repeat has no widely spaced misfit dislocations, and fixes the crystals' orientation and strain."}, "layers_in_r²SCAN+rVV10": {"lower Mo": {"crystal": "bcc", "surface_cells": 8, "principal_strains_in_the_plane_percent": [2.3, -0.9], "strain_along_the_normal_percent": -0.5}, "graphene": {"crystal": "graphene", "surface_cells": 11, "principal_strains_in_the_plane_percent": [0.9, -2.2], "height_from_its_lowest_atom_to_its_highest_A": 0.95, "mean_and_largest_distance_of_an_atom_from_its_crystal's_site_A": [0.31, 0.48], "least_angle_between_its_closest_rows_(zigzag_in_the_sheet)_and_those_of_the_crystal_below_deg": 11}, "upper W": {"crystal": "bcc", "surface_cells": 8, "principal_strains_in_the_plane_percent": [1.7, -1.5], "strain_along_the_normal_percent": 0.0, "least_angle_between_its_closest_rows_(zigzag_in_the_sheet)_and_those_of_the_crystal_below_deg": 11}, "atoms_added_to_the_lower_and_the_upper_lead's_perfect_face": [0, 0]}, "resistance": {"by_method": {"r²SCAN": {"specific_resistance_fOhm_m2": 2.2, "conductance_per_fOhm_m2": 0.308, "perfect_crystal's_ballistic_conductance_per_fOhm_m2": {"lower Mo": 1.15, "upper W": 0.821}, "percent_of_channels_reflected": {"lower Mo": 73.2, "upper W": 62.5}, "percent_that_must_reflect_for_want_of_a_channel_at_the_same_wavevector_of_this_cell": {"lower Mo": 30.0, "upper W": 2.0}, "change_in_the_resistance_on_every_other_k_point_percent": 1.6}, "PBEsol": {"specific_resistance_fOhm_m2": 2.02, "conductance_per_fOhm_m2": 0.3341, "perfect_crystal's_ballistic_conductance_per_fOhm_m2": {"lower Mo": 1.19, "upper W": 0.905}, "percent_of_channels_reflected": {"lower Mo": 72.0, "upper W": 63.1}, "percent_that_must_reflect_for_want_of_a_channel_at_the_same_wavevector_of_this_cell": {"lower Mo": 27.0, "upper W": 4.0}, "change_in_the_resistance_on_every_other_k_point_percent": 1.3}, "LAK": {"specific_resistance_fOhm_m2": 2.45, "conductance_per_fOhm_m2": 0.2778, "perfect_crystal's_ballistic_conductance_per_fOhm_m2": {"lower Mo": 1.1, "upper W": 0.717}, "percent_of_channels_reflected": {"lower Mo": 74.7, "upper W": 61.2}, "percent_that_must_reflect_for_want_of_a_channel_at_the_same_wavevector_of_this_cell": {"lower Mo": 35.0, "upper W": 1.0}, "change_in_the_resistance_on_every_other_k_point_percent": 1.6}, "PBEsol+SOC": {"specific_resistance_fOhm_m2": 2.21, "conductance_per_fOhm_m2": 0.3043, "perfect_crystal's_ballistic_conductance_per_fOhm_m2": {"lower Mo": 1.18, "upper W": 0.765}, "percent_of_channels_reflected": {"lower Mo": 74.2, "upper W": 60.2}, "percent_that_must_reflect_for_want_of_a_channel_at_the_same_wavevector_of_this_cell": {"lower Mo": 35.0, "upper W": 0.0}, "change_in_the_resistance_on_every_other_k_point_percent": -0.4}}, "range_across_methods_as_percent_of_their_mean": 19.1, "what_it_adds_to_a_via_of_10_by_10_nm_in_r²SCAN_ohm": 22.0}, "adhesion": {"lower Mo | graphene": {"work_of_adhesion_J_m2": {"r²SCAN+rVV10": 1.48, "rev-vdW-DF2": 1.33, "vdW-DF-cx": 1.63}, "work_functions_of_the_parted_faces_in_r²SCAN+rVV10_eV": {"lower half": 4.62, "upper half": 3.58}}, "graphene | upper W": {"work_of_adhesion_J_m2": {"r²SCAN+rVV10": 1.18, "rev-vdW-DF2": 1.04, "vdW-DF-cx": 1.35}, "work_functions_of_the_parted_faces_in_r²SCAN+rVV10_eV": {"lower half": 3.23, "upper half": 4.94}}}, "other_low_forms": [{"r²SCAN+rVV10_energy_over_the_given_form_J_m2": 0.016, "r²SCAN_specific_resistance_fOhm_m2": 2.63}], "with_copper_for_comparison": {"Cu(111) | one sheet of graphene | Cu(111)": {"specific_resistance_fOhm_m2": {"r²SCAN": 21.9, "PBEsol": 17.9, "LAK": 26.0}, "work_of_adhesion_J_m2": {"r²SCAN+rVV10": 0.52, "rev-vdW-DF2": 0.4, "vdW-DF-cx": 0.48}}}, "bonds_and_charges_in_r²SCAN+rVV10": {"lower Mo | graphene": {"spacing_of_the_two_first_layers_A": 2.44, "their_ranges_of_heights_A": [0.08, 0.95], "pairs_of_the_two_materials": {"Mo-C": {"shortest_A": 2.23, "within_2.65_A": {"per_nm2": 30.0, "mean_A": 2.45}}}, "atoms_at_the_interface": {"lower Mo": {"Mo": {"atoms": 8, "mean_bader_charge_e": 0.23}}, "graphene": {"C": {"atoms": 22, "mean_bader_charge_e": -0.21}}}}, "graphene | upper W": {"spacing_of_the_two_first_layers_A": 2.45, "their_ranges_of_heights_A": [0.95, 0.07], "pairs_of_the_two_materials": {"C-W": {"shortest_A": 2.23, "within_2.65_A": {"per_nm2": 30.0, "mean_A": 2.46}}}, "atoms_at_the_interface": {"graphene": {"C": {"atoms": 22, "mean_bader_charge_e": -0.21}}, "upper W": {"W": {"atoms": 8, "mean_bader_charge_e": 0.24}}}}, "the leads' deeper relaxed planes": {"lower Mo": {"Mo": {"atoms": 16, "mean_bader_charge_e": 0.03}}, "upper W": {"W": {"atoms": 16, "mean_bader_charge_e": 0.03}}}, "net_bader_charge_e_per_nm2": {"lower Mo": 3.9, "graphene": -8.0, "upper W": 4.1}}, "notes": ["The graphene is buckled or distorted, with its atoms 0.3 Å from its crystal's sites on average, and up to 0.5 Å."], "structure": {"about": "The relaxed slab. Its first 16 atoms and its next 16 are perfect crystal, which the lower and the upper lead continue.", "cell_A": [[6.3909, 0.0, 0.0], [0.232, 8.865, 0.0], [0.0, 0.0, 36.0]], "atoms_A": [["Mo", 0.0, 0.0, 8.712], ["Mo", 1.656, 2.216, 8.712], ["Mo", 3.311, 4.432, 8.712], ["Mo", 4.967, 6.649, 8.712], ["Mo", 1.772, 6.649, 8.712], ["Mo", 3.195, 0.0, 8.712], ["Mo", 4.851, 2.216, 8.712], ["Mo", 0.116, 4.432, 8.712], ["Mo", 1.598, 0.0, 6.5], ["Mo", 3.253, 2.216, 6.5], ["Mo", 4.909, 4.432, 6.5], ["Mo", 0.174, 6.649, 6.5], ["Mo", 3.369, 6.649, 6.5], ["Mo", 4.793, 0.0, 6.5], ["Mo", 0.058, 2.216, 6.5], ["Mo", 1.714, 4.432, 6.5], ["W", 6.298, 0.442, 26.85], ["W", 4.875, 7.091, 26.85], ["W", 3.219, 4.875, 26.85], ["W", 1.563, 2.658, 26.85], ["W", 4.759, 2.658, 26.85], ["W", 3.103, 0.442, 26.85], ["W", 1.679, 7.091, 26.85], ["W", 6.414, 4.875, 26.85], ["W", 1.505, 0.442, 29.085], ["W", 6.472, 7.091, 29.085], ["W", 4.817, 4.875, 29.085], ["W", 3.161, 2.658, 29.085], ["W", 6.356, 2.658, 29.085], ["W", 4.701, 0.442, 29.085], ["W", 3.277, 7.091, 29.085], ["W", 1.621, 4.875, 29.085], ["Mo", 1.797, 8.854, 15.29], ["Mo", 3.296, 2.19, 15.332], ["Mo", 4.894, 4.393, 15.258], ["Mo", 6.502, 6.637, 15.327], ["Mo", 3.323, 6.674, 15.34], ["Mo", 4.83, 0.019, 15.274], ["Mo", 0.1, 2.217, 15.328], ["Mo", 1.764, 4.453, 15.289], ["Mo", 3.197, 0.001, 13.177], ["Mo", 4.864, 2.218, 13.125], ["Mo", 0.111, 4.434, 13.151], ["Mo", 1.752, 6.642, 13.122], ["Mo", 4.94, 6.643, 13.139], ["Mo", 0.006, 0.001, 13.157], ["Mo", 1.674, 2.23, 13.15], ["Mo", 3.311, 4.434, 13.142], ["Mo", 4.794, -0.002, 10.926], ["Mo", 0.056, 2.215, 10.931], ["Mo", 1.718, 4.427, 10.919], ["Mo", 3.373, 6.652, 10.937], ["Mo", 0.181, 6.65, 10.933], ["Mo", 1.595, 0.005, 10.929], ["Mo", 3.253, 2.214, 10.933], ["Mo", 4.91, 4.435, 10.919], ["C", 3.786, 5.751, 18.028], ["C", 1.402, 6.493, 18.213], ["C", 5.57, 7.355, 17.426], ["C", 3.165, 8.081, 17.303], ["C", 0.742, 0.089, 18.068], ["C", 4.752, 0.82, 17.974], ["C", 2.515, 1.672, 17.457], ["C", 0.172, 2.456, 17.65], ["C", 4.282, 3.3, 18.16], ["C", 1.972, 4.1, 17.684], ["C", 6.045, 4.93, 17.313], ["C", 4.161, 7.03, 17.431], ["C", 1.966, 7.892, 18.185], ["C", 5.95, 8.613, 18.087], ["C", 3.485, 0.61, 17.267], ["C", 1.102, 1.353, 17.424], ["C", 5.242, 2.173, 18.16], ["C", 2.913, 2.996, 17.812], ["C", 0.606, 3.807, 17.335], ["C", 4.728, 4.652, 17.855], ["C", 2.374, 5.431, 17.984], ["C", 6.521, 6.281, 17.528], ["W", 1.536, 0.424, 20.175], ["W", 6.42, 7.069, 20.216], ["W", 4.788, 4.874, 20.16], ["W", 3.108, 2.653, 20.202], ["W", 6.386, 2.687, 20.226], ["W", 4.74, 0.457, 20.171], ["W", 3.317, 7.116, 20.202], ["W", 1.592, 4.903, 20.167], ["W", 3.109, 0.451, 22.402], ["W", 1.676, 7.089, 22.359], ["W", 6.412, 4.874, 22.392], ["W", 4.762, 2.661, 22.371], ["W", 1.563, 2.66, 22.388], ["W", 6.313, 0.446, 22.388], ["W", 4.869, 7.091, 22.376], ["W", 3.209, 4.871, 22.376], ["W", 4.697, 0.441, 24.609], ["W", 3.276, 7.089, 24.612], ["W", 1.622, 4.876, 24.607], ["W", 6.353, 2.657, 24.619], ["W", 3.16, 2.663, 24.62], ["W", 1.502, 0.441, 24.607], ["W", 6.473, 7.091, 24.612], ["W", 4.817, 4.877, 24.609]]}, "run_times": ["r²SCAN+rVV10 relaxation of a bulk crystal, in our DFT code, 2 runs (1 atoms): 9 to 11 s each on 16 vCPUs (AMD EPYC).", "r²SCAN+rVV10 relaxation of a bulk crystal, in our DFT code (4 atoms): 7 s on 8 vCPUs (AMD EPYC).", "r²SCAN+rVV10 relaxation of the bulk crystals on their common plane lattice, in our DFT code (4 atoms): 118 s on 16 vCPUs (Intel Xeon).", "search for the stack's forms with the learned potentials PET-MAD-XS and PET-MAD, 2 runs (102 atoms): 703 to 727 s each on 16 vCPUs (Intel Xeon).", "r²SCAN+rVV10 relaxation of the stack, in our DFT code, 3 runs (102 atoms): 1,720 to 2,603 s each on 16 vCPUs (AMD EPYC, Intel Xeon).", "r²SCAN+rVV10 single point, in our DFT code, 6 runs (40 to 102 atoms): 434 to 2,272 s each on 16 vCPUs (AMD EPYC, Intel Xeon).", "r²SCAN+rVV10 relaxation of one of the parted halves, in our DFT code, 4 runs (40 to 62 atoms): 81 to 2,400 s each on 16 vCPUs (AMD EPYC, Intel Xeon).", "rev-vdW-DF2 relaxation of a bulk crystal, in our DFT code, 2 runs (1 atoms): 9 to 10 s each on 16 vCPUs (AMD EPYC).", "rev-vdW-DF2 single point, in our DFT code, 5 runs (40 to 102 atoms): 326 to 613 s each on 16 vCPUs (Intel Xeon).", "vdW-DF-cx relaxation of a bulk crystal, in our DFT code, 2 runs (1 atoms): 9 to 10 s each on 16 vCPUs (AMD EPYC).", "vdW-DF-cx single point, in our DFT code, 5 runs (40 to 102 atoms): 200 to 1,647 s each on 16 vCPUs (AMD EPYC, Intel Xeon).", "r²SCAN transmission in our DFT code, 2 runs (182 atoms): 81 to 83 s each on one H100.", "PBEsol transmission in our DFT code (182 atoms): 78 s on one H100.", "LAK transmission in our DFT code (182 atoms): 110 s on one H100.", "PBEsol+SOC transmission in our DFT code (182 atoms): 375 s on one H100."]}